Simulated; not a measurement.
{"formula": "Ba2CuRuO6", "space_group": "I4/mmm", "property": "magnetic ordering temperature, exchange couplings and magnons", "method": {"name": "r²SCAN linear response, with a classical Monte Carlo", "program": "The DFT code and UppASD 6.0.2"}, "notes": ["These values belong to the calculated collinear order, which may well not be the real one, and another order would have others.", "The spins are turned slightly, with all the electrons free to relax, and the energy is mapped on E = −Σ J e·e over pairs of unit vectors, so a positive J favours parallel spins.", "The response leaves out the U with which the crystal was relaxed.", "The model leaves out anisotropy, which can hold a collinear order against a small gain.", "The Curie–Weiss temperature is much rougher than an ordering temperature, and can have the wrong sign where couplings compete.", "A coupling's neighbours are the number of such pairs that an atom of its first site has, on average.", "An element's sites are numbered as they come in the structure.", "The remaining notes are on the crystal's structure and ground state.", "r²SCAN+U can choose the wrong magnetic order, or give one to a crystal that really has none."], "caution": "Some of these results are doubtful; see the notes after them.", "values": {"neel_temperature_K": null, "mean_field_temperature_K": null, "curie_weiss_temperature_K": 139, "model_keeps_the_order": false, "magnon_bandwidth_meV": null, "mean_spins_with_what_they_induce_μB": {"Cu": 0.98, "Ru": 1.97}, "chief_couplings": [{"pair": "Cu–Ru", "distance_Å": 3.91, "neighbours": 4, "spins": "parallel", "J_meV": 7.6}, {"pair": "Cu–Cu", "distance_Å": 5.54, "neighbours": 4, "spins": "parallel", "J_meV": -1.0}, {"pair": "Cu–Cu", "distance_Å": 7.83, "neighbours": 4, "spins": "parallel", "J_meV": -17.2}, {"pair": "Cu–Cu", "distance_Å": 11.07, "neighbours": 4, "spins": "parallel", "J_meV": 2.2}, {"pair": "Ru–Ru", "distance_Å": 5.54, "neighbours": 4, "spins": "parallel", "J_meV": 6.4}, {"pair": "Ru–Ru", "distance_Å": 5.81, "neighbours": 8, "spins": "opposed", "J_meV": -0.8}, {"pair": "Ru–Ru", "distance_Å": 7.83, "neighbours": 4, "spins": "parallel", "J_meV": 2.4}]}, "structure": {"cell": {"a": 5.536, "c": 8.583}, "sites": [["Ba", "4d", 0, 0.5, 0.25], ["Cu", "2a", 0, 0, 0], ["Ru", "2b", 0, 0, 0.5], ["O", "4e", 0, 0, 0.2779], ["O", "8h", 0.2531, 0.2531, 0]], "relaxed_in": "r²SCAN+U (U = 3 eV on Cu)", "starting_structure": "a calculated one from the Alexandria database"}, "ground_state": {"method": "r²SCAN+U", "program": "dft", "energy_above_hull_meV_per_atom": 27, "magnetic_order": "antiferromagnetic", "kind_of_order_is_decided_in_this_method": false}, "notes_on_the_results": {"notes": ["An oxide or a halide without a gap is often a false metal, whose couplings can be far from the real crystal's.", "In this calculation it is a metal. The moment on O2 (0.17 μB) counts as induced, and not as a spin. Induced moments are by Hirshfeld's partitioning.", "All of one atom's couplings add up to: Cu −30.0, Ru +73.8 meV. In such a sum each counts as positive where it favours this order. The model fades them out between 12 and 24 Å, and each sum is of the faded ones, though the chief couplings are given whole. In the model, parallel spins lie 3.1 meV per spin above this order, with the structure held.", "Cooled in UppASD, the model ends in a spiral or canted state, 21 meV per spin below this order. That gain is 65.9% of the cooled state's energy. In that state the Cu–Ru pairs at 3.91 Å that are parallel in this order have a mean cosine of +0.22, and the Cu–Cu pairs at 7.83 Å that are parallel in this order have a mean cosine of −0.90.", "In a classical Monte Carlo (UppASD) the cooled state orders at 134 K, against 306 K in mean field. Since that state isn't the collinear order that was calculated, neither of its temperatures is given as a value. Couplings from small turns may not hold so far from the calculated order, so they suggest only that turning some spins would lower it. Pairs with the small moments of Cu carry 78% of the couplings. Such moments change their size as they turn, which the model leaves out, so the temperatures are rough.", "The response is on a k-mesh of 432 points, with a smearing of 0.1 eV.", "A metal's distant couplings converge slowly. In our test on 142 metals of up to 16 atoms, by the force theorem, a k-mesh 1.5 times as fine, with the couplings faded out by 36 Å, changed the mean-field temperature by a median 1%. It changed those stiffnesses and magnon speeds that we would give as values by a median 3%, and one in ten by over 14%, and it reversed the order's stability against small turns in 9 of the metals.", "The remaining notes are on the crystal's structure and ground state.", "The crystal's relaxation began in space group I4mm with 10 atoms in the primitive cell, and ended within 0.03 Å of the higher symmetry of space group I4/mmm.", "The magnetic order is undecided, since the lowest states are too close to rank with confidence.", "The Cu and Ru ions lie on a symmetry axis and, by a rough count from the net moment, may have their d level partly filled. Uniform strains that split it led to no clearly lower state, but no run started from a Jahn–Teller distortion that alternates from ion to ion. So r²SCAN+U could have missed a gap that needs such a distortion, or an order of the orbitals or charges.", "The crystal comes out as a metal with its U, which suits insulators: a U favours moments, and an order of charges or orbitals that would open a gap can be missed.", "The ground state leaves out spin–orbit coupling, which is strong on Ru, and can change or remove the moments, and with them the order and any gap."]}, "run_times": {"this_property": ["r²SCAN single point (20 atoms, 64 k-points, spin-polarised, light settings): 36 s on 4 vCPUs (AMD EPYC).", "r²SCAN single point with exchange couplings (20 atoms, 432 k-points, spin-polarised): 9.8 min on 16 vCPUs (Intel Xeon).", "UppASD, classical Heisenberg Monte Carlo temperature scan with the model's ground state (4 spins and 1,780 couplings per cell, supercells of some thousands of spins): 9.2 min on 2 vCPUs (AMD EPYC).", "Together these used 3.0 vCPU-hours."]}}